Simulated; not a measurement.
{"formula": "Ca2PdSn3", "space_group": "Cm", "property": "electric field gradients and quadrupole couplings", "method": {"name": "r²SCAN", "program": "our DFT code", "known_error": "In our tests on 74 crystals, 83 quadrupole couplings of various elements lay typically 10% from the measured ones, and within 25% four times in five, though small ones can be far off."}, "notes": ["The gradients are for atoms at rest. Vzz is the tensor's principal value of largest size. A coupling is the size of eQVzz/h, for the isotope's tabulated quadrupole moment Q (Stone, IAEA, INDC(NDS)-0833, 2021). A site's number counts its element's sites in the structure's order.", "Spin–orbit coupling is left out, which can move the gradients at and beside Sn. In our tests it moved some heavy elements' by next to nothing, and Bi's in Bi₂Se₃ by over half.", "The gradient at Pd is what is left of large parts that cancel. In our repeats of gradients over 0.3 × 10²¹ V/m² that passed our other checks, our DFT code's and VASP's sizes differed by over a quarter at 3 of 36 sites of Pd and 12 of 55 of Pt."], "caution": "Some of these results are doubtful; see the notes after them.", "structure": {"cell": {"a": 10.998, "b": 4.898, "c": 7.669, "beta": 132.47}, "sites": [["Ca", "2a", 0, 0, 0], ["Ca", "2a", 0.0994, 0, 0.5949], ["Pd", "2a", 0.3632, 0, 0.552], ["Sn", "2a", 0.3778, 0, 0.2063], ["Sn", "2a", 0.6782, 0, 0.9541], ["Sn", "2a", 0.7201, 0, 0.4059]], "relaxed_in": "r²SCAN", "starting_structure": "a calculated one from the Alexandria database"}, "values": {"sites": {"Ca1": {"Vzz_1e21_V_per_m2": -0.86, "asymmetry": 0.66, "Vzz_axis": "towards a neighbouring Pd", "isotope": "43Ca", "quadrupole_coupling_size_MHz": 0.846, "highest_NQR_line_MHz": 0.173}, "Ca2": {"Vzz_1e21_V_per_m2": 1.66, "asymmetry": 0.79, "Vzz_axis": "at 82° to its shortest bond (to Pd)", "isotope": "43Ca", "quadrupole_coupling_size_MHz": 1.63, "highest_NQR_line_MHz": 0.327}, "Pd": {"Vzz_1e21_V_per_m2": -2.04, "asymmetry": 0.29, "isotope": "105Pd", "quadrupole_coupling_size_MHz": 32.5, "highest_NQR_line_MHz": 9.61}, "Sn1": {"Vzz_1e21_V_per_m2": 11.7, "asymmetry": 0.48}, "Sn2": {"Vzz_1e21_V_per_m2": -9.84, "asymmetry": 0.9}, "Sn3": {"Vzz_1e21_V_per_m2": -20.7, "asymmetry": 0.88}}}, "ground_state": {"method": "r²SCAN", "program": "our DFT code", "energy_above_hull_meV_per_atom": 54, "magnetic_order": "none"}, "notes_on_the_results": {"notes": ["At Pd, Sn1, Sn2 and Sn3, a coarser mesh of k-points may change the gradient by up to a quarter, or by 0.04 × 10²¹ V/m² where it is small.", "Where the asymmetry is near 1, Vzz's sign and axis say little."]}, "run_times": {"this_property": ["Our DFT code, r²SCAN single point with electric field gradients, 2 runs (6 atoms): 21 s (1,296 k-points) and 45 s (2,808 k-points) on 16 vCPUs (AMD EPYC)."]}}